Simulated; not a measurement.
{"formula": "Mg5Zn", "space_group": "Amm2", "property": "relaxed structure and formation energy", "method": {"name": "r²SCAN", "program": "dft", "known_error": "On alloys and other crystals with few anions or none in our tests, it missed measured formation enthalpies by 0.05 eV per atom and volumes by 1.5% on average. Its competing phases and elements may have used any of our builds. Put on one zero, their energies agreed within 0.13 meV per atom in nine of ten, but about one magnetic run in fifty ended in another state."}, "notes": ["A learned potential took the relaxation's first steps, and DFT finished it. No distortion of lower symmetry was looked for, except any that an order of spins or orbitals brings, so the crystal may be unstable against one.", "The hull is built from a list of measured and predicted phases of these elements, in the same method. Most of those were relaxed by a learned potential and then loosely by DFT, which in a few left the potential's cell as it was.", "The states at the Fermi level are averaged over about 0.1 eV.", "A label such as Mg1 counts that element's sites, in the structure's order.", "The formation energy is relative to hcp Mg and hcp Zn.", "The relaxed crystal is itself among the listed phases, one from the Materials Project."], "structure": {"cell": {"a": 4.974, "b": 3.15, "c": 15.918}, "sites": [["Mg", "2a", 0, 0, 0], ["Mg", "2a", 0, 0, 0.3278], ["Mg", "2a", 0, 0, 0.66], ["Mg", "2b", 0.5, 0, 0.2087], ["Mg", "2b", 0.5, 0, 0.8901], ["Zn", "2b", 0.5, 0, 0.5507]], "relaxed_in": "r²SCAN", "before_relaxation": {"source": "a calculated one from the Materials Project", "space_group": "Amm2", "cell": {"a": 4.96, "b": 3.149, "c": 15.866}, "sites": [["Mg", "2a", 0, 0, 0], ["Mg", "2a", 0, 0, 0.3271], ["Mg", "2a", 0, 0, 0.6597], ["Mg", "2b", 0.5, 0, 0.2087], ["Mg", "2b", 0.5, 0, 0.8906], ["Zn", "2b", 0.5, 0, 0.5516]]}}, "values": {"formation_energy_eV_per_atom": 0.004, "energy_above_hull_meV_per_atom": 46, "cohesive_energy_eV_per_atom": 1.67, "band_gap_eV": 0.0, "states_at_fermi_level_per_eV_per_atom": 0.33, "unenhanced_sommerfeld_coefficient_mJ_per_K2_per_mol_of_atoms": 0.78, "density_g_per_cm3": 2.49, "volume_Å3_per_atom": 20.78, "magnetic_order": "none", "dimensions_of_bonding": 3, "is_polar": true, "nearest_neighbours_Å": {"Mg–Zn": 2.97, "Mg–Mg": 2.99}, "neighbours": {"Mg1": "8 Mg at 2.99 to 3.16 Å and 4 Zn at 3.05 Å [anticuboctahedron]", "Mg2": "12 Mg at 3.10 to 3.16 Å [anticuboctahedron]", "Mg3": "10 Mg at 2.99 to 3.15 Å and 2 Zn at 3.04 Å [anticuboctahedron]", "Mg4": "2 Zn at 2.97 Å and 10 Mg at 3.04 to 3.29 Å [anticuboctahedron]", "Mg5": "2 Zn at 3.00 Å and 10 Mg at 3.04 to 3.29 Å [anticuboctahedron]", "Zn": "10 Mg at 2.97 to 3.05 Å and 2 Zn at 3.15 Å [anticuboctahedron]"}, "lowest_mixture_of_other_formulas": [{"formula": "Mg", "share_of_atoms": 0.75}, {"formula": "MgZn2", "space_group": "P6_3/mmc", "share_of_atoms": 0.25, "formation_energy_eV_per_atom": -0.165, "structure_is_from": "the Materials Project"}], "energy_above_that_mixture_meV_per_atom": 46}, "notes_on_the_results": {"notes": ["Another structure of this formula, one from the Materials Project in space group C2/m, lies 2 meV per atom below the crystal, which counts as a tie, and has nearly the same volume.", "No moments survive from a start with parallel spins."]}, "run_times": {"relaxation_and_ground_state": ["r²SCAN single point, 4 runs (6 atoms): from 10 s (288 k-points, spin-polarised, light settings) to 21 s (80 k-points, spin-polarised) on 4 vCPUs, summing to 53 s.", "r²SCAN relaxation (6 atoms, 336 k-points, 5 steps): 14 s on 4 vCPUs (AMD EPYC).", "r²SCAN relaxation (6 atoms, 864 k-points, 4 steps): 17 s on 16 vCPUs (Intel Xeon).", "r²SCAN single point with band energies (6 atoms, 360 k-points, bands at 291 k-points): 14 s on 16 vCPUs (Intel Xeon).", "Together these used 13 vCPU-minutes."]}}